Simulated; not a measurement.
{"formula": "KMgNiAtO6", "space_group": "P312", "property": "electric field gradients and quadrupole couplings", "method": {"name": "r²SCAN+U (U = 2.4 eV on Ni)", "program": "our DFT code", "known_error": "In our tests on 74 crystals, none a known magnet or with a U, 83 quadrupole couplings lay typically 10% from the measured ones, but small ones can be far off, and in four salts with nearly degenerate d orbitals Fe's Mössbauer splittings were mostly 1.6 to 3 times too large."}, "notes": ["The gradients are for atoms at rest. Vzz is the tensor's principal value of largest size. A coupling is the size of eQVzz/h, for the isotope's tabulated quadrupole moment Q (Stone, IAEA, INDC(NDS)-0833, 2021).", "Spin–orbit coupling is left out, which can move the gradients at and beside At. In our tests it moved some heavy elements' by next to nothing, and Bi's in Bi₂Se₃ by over half.", "The gradient at Ni is less sure than the known error says. In our repeats of gradients over 0.3 × 10²¹ V/m² that passed our other checks, our DFT code's and VASP's sizes differed by over a quarter at 17 of 48 sites of Ni and 12 of 44 of Ir, against 4% of all others.", "We haven't compared a gradient at At with measurement, so the known error doesn't cover it.", "The gradients are those of the magnetic state, whose order, uneven filling of the orbitals or slight distortion can give a site a gradient or an asymmetry that the structure's symmetry forbids. Where it makes a site's atoms differ, the largest is given. An NQR line leaves out the hyperfine field of that order, which would split it.", "The remaining notes are on the crystal's structure and ground state.", "Nearly all the compounds of At from which the hull is built are copies of like elements' compounds, so a missing competing phase is likelier than usual.", "Spin–orbit coupling, left out unless a result names it, is strong in At. In our r²SCAN tests it raised four astatides' formation energies by 0.2 eV per At atom, lowered KAtF₄'s by as much, and narrowed the astatides' gaps by up to 0.9 eV.", "In our tests on oxides of divalent Mn or Ni, the gap in r²SCAN with a U was mostly too narrow, by up to 1.8 eV.", "r²SCAN+U can choose the wrong magnetic order, or give one to a crystal that really has none."], "values": {"sites": {"K": {"Vzz_1e21_V_per_m2": -1.63, "asymmetry": 0.0, "isotope": "39K", "quadrupole_coupling_size_MHz": 2.38, "highest_NQR_line_MHz": 1.19}, "Mg": {"Vzz_1e21_V_per_m2": 1.1, "asymmetry": 0.0, "Vzz_axis": "along c", "isotope": "25Mg", "quadrupole_coupling_size_MHz": 5.27, "highest_NQR_line_MHz": 1.58}, "Ni": {"Vzz_1e21_V_per_m2": -0.103, "asymmetry": 0.17, "isotope": "61Ni", "quadrupole_coupling_size_MHz": 0.405, "highest_NQR_line_MHz": 0.204}, "At": {"Vzz_1e21_V_per_m2": 7.95, "asymmetry": 0.0}, "O": {"Vzz_1e21_V_per_m2": 13.4, "asymmetry": 0.3, "isotope": "17O", "quadrupole_coupling_size_MHz": 8.31, "highest_NQR_line_MHz": 2.45}}}, "structure": {"cell": {"a": 5.311, "c": 6.522}, "sites": [["K", "1a", 0, 0, 0], ["Mg", "1b", 0, 0, 0.5], ["Ni", "1d", "1/3", "2/3", 0.5], ["At", "1f", "2/3", "1/3", 0.5], ["O", "6l", 0.3454, 0.0119, 0.6622]], "relaxed_in": "r²SCAN+U (U = 2.4 eV on Ni)", "starting_structure": "a guess, made by putting other elements into another crystal's structure, with its cell estimated from like compounds, by learned potentials and a fit to DFT's volumes"}, "ground_state": {"method": "r²SCAN+U", "program": "our DFT code", "energy_above_hull_meV_per_atom": 84, "magnetic_order": "antiferromagnetic"}, "run_times": {"this_property": ["Our DFT code, r²SCAN+U single point with electric field gradients (20 atoms, 144 k-points, spin-polarised): 57 s on 16 vCPUs (Intel Xeon)."]}}